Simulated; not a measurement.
{"formula": "La2YAg2", "space_group": "P4/mbm", "property": "optical response and colour of a metal", "method": {"name": "r²SCAN", "program": "dft", "known_error": "In our tests on 21 metals, its reflectance near 633 nm missed the measured one by 4 percentage points in the median, but by 19 to 28 in copper, TiN and AuAl₂, and in an earlier test by 38 in VN."}, "notes": ["The spectrum is that of independent particles, without local fields or spin–orbit coupling. The free electrons' damping isn't calculated, but taken as 0.1 eV. The transitions between bands are smeared by 0.1 eV, and their lifetimes, which would smooth peaks and dips, are left out.", "A reflectance is a flat surface's at normal incidence, and the colour is that of its mirror reflection in daylight. They and ε are means over polarisations. The film is free-standing and has that mean ε, and the sunlight is AM1.5G. The sphere is far smaller than the wavelength, and a value for a range is a mean over photon energy. The dip is the lowest clear local minimum from 390 to 750 nm, and its place is only rough.", "r²SCAN puts the filled d bands of Ag too high, so any transitions from them begin too low, in a true metal by some tenths of an eV. r²SCAN misplaces the f levels of La, so the transitions from or to them are unreliable.", "The lowest plasmon is taken as the first energy at which ε₁ rises through zero with an ε₂ under 2, or under 5 if that zero is sharp. The strongest peak of energy loss can lie far higher. Over 8 eV ε₁ often grazes zero, so the plasmon can be many eV wide, and another zero could have counted. Its energy hasn't been tested against measurement."], "structure": {"cell": {"a": 8.566, "c": 3.979}, "sites": [["La", "4g", 0.1722, 0.6722, 0], ["Y", "2b", 0, 0, 0.5], ["Ag", "4h", 0.3761, 0.8761, 0.5]], "relaxed_in": "r²SCAN", "starting_structure": "a calculated one from the Alexandria database"}, "values": {"unscreened_plasma_energy_of_free_electrons_eV": 2.5, "least_unscreened_plasma_energy_over_polarisations_eV": 2.45, "polarisation_of_plasmon_and_onset": "none, as they are those of the mean ε", "lowest_plasmon_eV": 11.2, "interband_onset_eV": null, "reflectance_percent": {"450 nm": 46, "550 nm": 59, "633 nm": 61, "650 nm": 62}, "permittivity_at_633_nm": {"ε1": -7.3, "ε2": 11}, "dip_in_reflectance": {"wavelength_nm": 420, "reflectance_percent": 38}, "interband_ε2": {"0.5 eV": 87, "0.75 eV": 69, "1 eV": 46, "1.25 eV": 31, "1.5 eV": 19, "2 eV": 11, "3 eV": 6.6, "5 eV": 4.0}, "plasmonic_quality_−ε1/ε2_at_633_nm": 0.64, "colour_CIELAB": {"L*": 81, "a*": -3, "b*": 12, "C*": 12}, "sunlight_absorbed_by_an_opaque_piece_percent": 36, "daylight_through_a_10_nm_film_percent": 39, "width_of_hyperbolic_range_eV": 0.0, "absorption_of_a_small_sphere_in_water_um2_per_um3": {"400 to 700 nm": 31, "700 to 1350 nm": 5.0}, "mean_interband_ε2_from_800_to_2500_nm": 48}, "ground_state": {"method": "r²SCAN", "program": "dft", "energy_above_hull_meV_per_atom": 42, "magnetic_order": "none"}, "notes_on_the_results": {"notes": ["The free electrons' plasma energy is 2.50 eV (2.5 across c and 2.4 along c). The mean ε₁ first rises through zero at 0.24 eV, but with an ε₂ of 172 that is too damped to count as a plasmon. The lowest zero that is sharp, or has little loss, is the plasmon at 11.20 eV.", "Up to 8 eV, the mean ε₂ of the transitions between bands has local peaks of 7.9 at 3.6 eV and 4.8 at 5.9 eV. It is already over 1 at 0.3 eV, the lowest energy that is looked at, so no onset is given. A clear window, in which it stays under 1 just above the plasmon, is looked for only where the plasmon lies under 5 eV.", "At 633 nm, depending on the polarisation, it reflects 57% across c and 67% along c, a contrast of 10 points.", "Between 0.5 and 5 eV, a small sphere of it in water absorbs with its most prominent peak at 4.56 eV, where its cross-section for each volume is 91 μm² per μm³ and ε is −1.4 + 3.9i. The sphere's plasmon needs ε₁ near −3.5 and a small ε₂.", "From 4.84 eV to 6.50 eV, ε₁ is negative for one polarisation and positive for another, and that is the widest of several such stretches. But to count as hyperbolic it has to be larger in size than ε₂ in both, and no such range is 0.05 eV wide. Within that stretch it comes nearest at 5.55 eV, where ε is 1.0 + 4.4i across c and −1.2 + 5.2i along c."]}, "run_times": {"this_property": ["r²SCAN single point with independent-particle optics (10 atoms, 275 k-points, 211 bands, k·p interpolation between the k-points): 2.1 min on 4 vCPUs (AMD EPYC)."]}}